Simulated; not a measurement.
{"formula": "Li2CO3", "space_group": "C2/c", "property": "infrared spectrum", "method": {"name": "r²SCAN, from the harmonic vibrations at Γ and the Born charges", "program": "dft", "known_error": "In our tests of r²SCAN on 200 measured infrared and Raman lines of 41 crystals, half of the frequencies were within 1.6% and nine in ten within 7%, soft ones worst, but no intensity was compared with a measurement."}, "notes": ["By symmetry, the optical modes are 8Ag + 10Bg, seen in Raman spectra alone; and 7Au + 8Bu, seen in infrared spectra alone.", "Only a few kinds of bond are examined in naming a mode's motion, so it may also stretch others.", "The lines are at their harmonic, transverse frequencies. Stability away from Γ wasn't calculated. Intensities are areas, averaged over directions and for a mole of the formula as it's written. A relative one has the largest as 100, and is null where symmetry forbids the line. Brackets give the direction of the field that is absorbed. Only the main shares of the kinetic energy are given.", "The remaining notes are on the crystal's structure and ground state.", "The gap in r²SCAN is typically 20 to 30% too narrow, by our tests."], "caution": "Some of these results are doubtful; see the notes after them.", "values": {"infrared_active_lines": 15, "strongest_line_cm-1": 1489, "its_intensity_km_per_mol": 1109, "total_intensity_km_per_mol": 3602, "highest_polar_longitudinal_frequency_cm-1": 1624, "lines": [{"frequency_cm-1": 97, "symmetry": "Bg", "relative_intensity": null, "raman_active": true, "kinetic_energy": "O 80%", "motion": "shifts CO₃ groups"}, {"frequency_cm-1": 130, "symmetry": "Ag", "relative_intensity": null, "raman_active": true, "kinetic_energy": "O 68%, Li 17%", "motion": "shifts CO₃ groups"}, {"frequency_cm-1": 138, "symmetry": "Bu (⊥ b)", "relative_intensity": 3, "raman_active": false, "kinetic_energy": "O 87%", "motion": "turns CO₃ groups"}, {"frequency_cm-1": 162, "symmetry": "Bg", "relative_intensity": null, "raman_active": true, "kinetic_energy": "O 79%, Li 15%"}, {"frequency_cm-1": 199, "symmetry": "Ag", "relative_intensity": null, "raman_active": true, "kinetic_energy": "O 83%", "motion": "turns CO₃ groups"}, {"frequency_cm-1": 225, "symmetry": "Bg", "relative_intensity": null, "raman_active": true, "kinetic_energy": "O 91%", "motion": "turns CO₃ groups"}, {"frequency_cm-1": 271, "symmetry": "Bu (⊥ b)", "relative_intensity": 2, "raman_active": false, "kinetic_energy": "O 96%", "motion": "turns CO₃ groups"}, {"frequency_cm-1": 281, "symmetry": "Au (∥ b)", "relative_intensity": 0, "raman_active": false, "kinetic_energy": "O 86%", "motion": "turns CO₃ groups"}, {"frequency_cm-1": 288, "symmetry": "Bg", "relative_intensity": null, "raman_active": true, "kinetic_energy": "O 85%"}, {"frequency_cm-1": 333, "symmetry": "Ag", "relative_intensity": null, "raman_active": true, "kinetic_energy": "Li 82%, O 17%"}, {"frequency_cm-1": 359, "symmetry": "Bu (⊥ b)", "relative_intensity": 26, "raman_active": false, "kinetic_energy": "Li 68%, O 29%"}, {"frequency_cm-1": 399, "symmetry": "Bg", "relative_intensity": null, "raman_active": true, "kinetic_energy": "Li 92%"}, {"frequency_cm-1": 411, "symmetry": "Au (∥ b)", "relative_intensity": 8, "raman_active": false, "kinetic_energy": "Li 82%, O 18%"}, {"frequency_cm-1": 429, "symmetry": "Bu (⊥ b)", "relative_intensity": 15, "raman_active": false, "kinetic_energy": "Li 92%"}, {"frequency_cm-1": 444, "symmetry": "Ag", "relative_intensity": null, "raman_active": true, "kinetic_energy": "Li 95%"}, {"frequency_cm-1": 450, "symmetry": "Au (∥ b)", "relative_intensity": 12, "raman_active": false, "kinetic_energy": "Li 92%"}, {"frequency_cm-1": 459, "symmetry": "Bg", "relative_intensity": null, "raman_active": true, "kinetic_energy": "Li 85%"}, {"frequency_cm-1": 495, "symmetry": "Au (∥ b)", "relative_intensity": 20, "raman_active": false, "kinetic_energy": "Li 90%"}, {"frequency_cm-1": 507, "symmetry": "Bu (⊥ b)", "relative_intensity": 31, "raman_active": false, "kinetic_energy": "Li 83%"}, {"frequency_cm-1": 515, "symmetry": "Ag", "relative_intensity": null, "raman_active": true, "kinetic_energy": "Li 89%"}, {"frequency_cm-1": 533, "symmetry": "Bg", "relative_intensity": null, "raman_active": true, "kinetic_energy": "Li 91%"}, {"frequency_cm-1": 712, "symmetry": "Au (∥ b)", "relative_intensity": 0, "raman_active": false, "kinetic_energy": "O 91%", "motion": "bends CO₃ groups"}, {"frequency_cm-1": 712, "symmetry": "Ag", "relative_intensity": null, "raman_active": true, "kinetic_energy": "O 89%", "motion": "bends CO₃ groups"}, {"frequency_cm-1": 744, "symmetry": "Bu (⊥ b)", "relative_intensity": 0, "raman_active": false, "kinetic_energy": "O 90%", "motion": "bends CO₃ groups"}, {"frequency_cm-1": 750, "symmetry": "Bg", "relative_intensity": null, "raman_active": true, "kinetic_energy": "O 90%", "motion": "bends CO₃ groups"}, {"frequency_cm-1": 849, "symmetry": "Bu (⊥ b)", "relative_intensity": 7, "raman_active": false, "kinetic_energy": "C 79%, O 21%", "motion": "bends CO₃ groups"}, {"frequency_cm-1": 884, "symmetry": "Bg", "relative_intensity": null, "raman_active": true, "kinetic_energy": "C 79%, O 21%", "motion": "bends CO₃ groups"}, {"frequency_cm-1": 1096, "symmetry": "Au (∥ b)", "relative_intensity": 0, "raman_active": false, "kinetic_energy": "O 99%", "motion": "stretches C–O symmetrically"}, {"frequency_cm-1": 1099, "symmetry": "Ag", "relative_intensity": null, "raman_active": true, "kinetic_energy": "O 99%", "motion": "stretches C–O symmetrically"}, {"frequency_cm-1": 1417, "symmetry": "Bg", "relative_intensity": null, "raman_active": true, "kinetic_energy": "C 72%, O 27%", "motion": "stretches C–O antisymmetrically"}, {"frequency_cm-1": 1423, "symmetry": "Bu (⊥ b)", "relative_intensity": 99, "raman_active": false, "kinetic_energy": "C 75%, O 25%", "motion": "stretches C–O antisymmetrically"}, {"frequency_cm-1": 1475, "symmetry": "Ag", "relative_intensity": null, "raman_active": true, "kinetic_energy": "C 72%, O 28%", "motion": "stretches C–O antisymmetrically"}, {"frequency_cm-1": 1489, "symmetry": "Au (∥ b)", "relative_intensity": 100, "raman_active": false, "kinetic_energy": "C 73%, O 27%", "motion": "stretches C–O antisymmetrically"}]}, "structure": {"cell": {"a": 8.313, "b": 4.971, "c": 6.127, "beta": 114.12}, "sites": [["Li", "8f", 0.1971, 0.0523, 0.3368], ["C", "4e", 0, 0.5659, 0.25], ["O", "4e", 0, 0.8219, 0.25], ["O", "8f", 0.1467, 0.4352, 0.3135]], "relaxed_in": "r²SCAN", "starting_structure": "a measured one from the Crystallography Open Database"}, "ground_state": {"method": "r²SCAN", "program": "dft", "energy_above_hull_meV_per_atom": 0, "magnetic_order": "none"}, "notes_on_the_results": {"notes": ["The second strongest line, at 1423 cm⁻¹, is 99% as strong as the strongest, so a small error could make them change places.", "The Born charges, as means over directions and each element's atoms, are 1.05 for Li, 2.07 for C and −1.39 for O. A line's dipole needn't follow from the mean Born charges, since their principal values run from 0.46 to 2.90 for C and from −2.32 to −0.69 for O.", "The remaining notes are on the crystal's structure and ground state.", "Learned potentials relaxed some other structures of this formula and put them higher, and DFT didn't calculate them, so one may still be lower."]}, "run_times": {"this_property": ["r²SCAN DFPT Γ-point phonons, permittivity and Born charges with their ground state (12 atoms, 72 k-points, further k-points of its own for the field's response): 9 s on 16 vCPUs (AMD EPYC)."]}}